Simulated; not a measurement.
{"formula": "Tl2CeAcS4", "space_group": "P2/m", "property": "Bader charges", "method": {"name": "r²SCAN+rVV10, with Bader's analysis of the density", "program": "our DFT code", "known_error": "In our tests on over 100 crystals, our DFT code's and VASP's mean charges of an element differed by 0.01 e in the median, and by about 0.3 e at most, in perchlorates, where our DFT code's match a calculation with all the electrons."}, "notes": ["A Bader charge is not an oxidation state: in a salt it's usually smaller, and in an alloy it also counts how the atoms share the space.", "Our own script averages the atoms' charges, and gives any maximum of the density on a bond between two like atoms of a non-metal or metalloid to those atoms.", "The values leave out spin–orbit coupling.", "The remaining notes are on the crystal's structure and ground state.", "r²SCAN leaves the 4f electron of trivalent Ce at the Fermi level, which can make an insulator a metal. A partly filled 4f shell has several states in r²SCAN, and a calculation can end in one that is up to 0.1 eV per atom above the lowest.", "The ground state leaves out spin–orbit coupling, which may narrow or close its gap.", "r²SCAN+rVV10 can choose the wrong magnetic order, or give one to a crystal that really has none."], "caution": "The crystal's structure or ground state is in some doubt; see the notes after the results.", "structure": {"cell": {"a": 7.457, "b": 4.305, "c": 7.761, "beta": 108.69}, "sites": [["Tl", "1a", 0, 0, 0], ["Tl", "1e", 0.5, 0.5, 0], ["Ce", "1f", 0, 0.5, 0.5], ["Ac", "1g", 0.5, 0, 0.5], ["S", "2m", 0.2269, 0, 0.7084], ["S", "2n", 0.2524, 0.5, 0.2875]], "relaxed_in": "r²SCAN+rVV10", "starting_structure": "a calculated one from the Alexandria database"}, "values": {"mean_charges_e": {"Tl": 0.59, "Ce": 1.88, "Ac": 2.05, "S": -1.28}, "mean_basin_volumes_Å3": {"Tl": 31.8, "Ce": 20.9, "Ac": 24.6, "S": 31.7}}, "ground_state": {"method": "r²SCAN+rVV10", "program": "our DFT code", "energy_above_hull_meV_per_atom": 29, "magnetic_order": "ferromagnetic", "kind_of_order_is_decided_in_this_method": false}, "notes_on_the_results": {"notes": ["The remaining notes are on the crystal's structure and ground state.", "The magnetic order is undecided, since the lowest states are too close to rank with confidence.", "The gap depends on the order: in r²SCAN+rVV10 and on the same k-points, another state, with opposed spins and no net moment, has a gap that is 0.09 eV wider.", "Beside the open 4f shell of trivalent Ce, the gap in r²SCAN+rVV10 usually opens at the 4f levels, and one of this size was typically a third of HSE06's in our tests."]}, "run_times": {"this_property": ["Our DFT code, r²SCAN+rVV10 single point with Bader charges (8 atoms, 200 k-points, spin-polarised): 39 s on 16 vCPUs (AMD EPYC)."]}}